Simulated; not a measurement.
{"material": "amorphous Al₆₀La₄₀ oxide", "family": "amorphous high-κ oxides", "design": {"base": "Al", "second": "La", "second_percent": 40, "third": null, "third_percent": 0, "fourth": null, "fourth_percent": 0, "nitrogen": 0}, "nominal_atomic_percent": {"Al": 24.0, "La": 16.0, "O": 60.0}, "method": "One cell of this glass, which learned potentials quenched from the melt and DFT then relaxed. One cell's values scatter about the glass's. Springs kept the hot anions from pairing. So fast a quench leaves more disorder than a real glass has, and the composition may really crystallise or unmix. VASP then calculated the cells in r²SCAN+rVV10 at one k-point, without spin. A cell counts as relaxed if no force is over 0.15 eV/Å. A learned potential proposes how the ions follow a strain or a field, and directions in which it slides are pinned. That can leave one cell's modulus a fifth too high. The moduli are Voigt's averages, an upper bound. Neighbours are counted within 1.32 times the cation's usual distance to its three nearest anions, and their means are over the cations. The mean bond length averages each kind of bond's median. The formation energy is from the elements' crystals and molecules, whose runs had their own cutoff and k-meshes, with no correction. The electrons' responses are plain r²SCAN's. The spectrum is of independent electrons on a finer mesh, with the empty bands raised by HSE06's shift. Tauc's line is fitted where α is 30,000 to 200,000 per cm, and no gap is given where it ends well below the cells' lowest transitions. The index is at 633 nm, from ε∞ in a finite field, with that spectrum's dispersion.", "check_against_measurements": {"summary": "Against measurements on dense films and bulk glasses of oxides and oxynitrides, this method's mean error, and its root-mean-square error in a change, were: density 1% low and 5% (45 cases); Young's modulus 18% low and 21% (29 cases); index 1% high and 3% (34 cases); dielectric constant κ 3% low and 37% (76 cases); Tauc gap 13% low and 23% (31 cases, and 1 with no value). Over amorphous materials of all sorts, they were 1% high and 2% for 50 bond lengths, and 1% high and 13% for 53 coordination numbers. No formation energy or thermal conductivity was compared.", "properties": {"density": {"bar": "met", "least_change_taken_as_resolved": "12%"}, "Young's modulus": {"bar": "missed, with an error in a change of 21% (23% among films), against a bar of 11% and 64% for predicting no change", "least_change_taken_as_resolved": "26%"}, "refractive index": {"bar": "missed, with an error in a change of 4.1% among films, against a bar of 3.5% and 19% for predicting no change", "least_change_taken_as_resolved": "7%"}, "dielectric constant κ": {"bar": "missed, with an error in a change of 37% (45% among films), against a bar of 15% and 90% for predicting no change", "least_change_taken_as_resolved": "57%"}, "Tauc gap": {"bar": "missed, with an error in a change of 23%, against a bar of 9% and 39% for predicting no change", "least_change_taken_as_resolved": "26%"}, "mean bond length": {"bar": "missed, with an error in a change of 2.7% among films, against a bar of 2% and 22% for predicting no change", "least_change_taken_as_resolved": "4%"}, "mean coordination number": {"bar": "missed, with an error in a change of 13% (15% among films), against a bar of 10% and 69% for predicting no change", "least_change_taken_as_resolved": "17%"}}}, "atoms_in_the_cell": {"Al": 24, "La": 16, "O": 60}, "density_g_per_cm3": 4.762, "youngs_modulus_gpa": 98.542, "mean_coordination": 5.525, "mean_bond_length_angstrom": 2.195, "formation_energy_ev_per_atom": -3.481, "bulk_modulus_gpa": 86.364, "shear_modulus_gpa": 37.616, "failures": [], "structure_from_the_learned_potential": {"cubic_cell_side_angstrom": 11.007, "positions_angstrom": {"Al": [[6.211, 5.63, 0.549], [0.432, 3.031, 10.177], [9.331, 3.493, 8.256], [1.475, 0.366, 7.84], [1.579, 0.078, 10.882], [7.183, 9.414, 5.763], [0.386, 10.58, 3.578], [5.768, 0.074, 10.241], [3.448, 6.23, 8.016], [10.592, 5.701, 3.773], [8.341, 2.1, 5.847], [4.186, 6.135, 2.397], [5.291, 8.68, 0.959], [10.187, 9.665, 6.461], [9.197, 0.398, 8.554], [5.806, 3.512, 6.382], [2.362, 5.429, 10.771], [6.498, 0.702, 7.727], [1.329, 3.567, 7.429], [6.79, 5.45, 8.717], [9.784, 10.046, 0.539], [3.306, 10.565, 2.245], [10.962, 2.66, 4.588], [5.994, 6.64, 6.127]], "La": [[1.908, 8.183, 5.531], [7.612, 2.553, 10.781], [7.821, 8.531, 9.36], [0.552, 8.357, 9.276], [6.854, 0.536, 2.783], [10.144, 1.946, 1.889], [4.066, 9.433, 8.121], [7.394, 4.424, 3.575], [3.086, 1.283, 4.974], [9.582, 5.946, 0.169], [4.14, 3.074, 8.874], [8.369, 8.241, 2.954], [3.916, 2.882, 1.539], [1.571, 7.793, 1.83], [3.088, 4.794, 4.935], [9.503, 6.451, 6.736]], "O": [[4.412, 7.109, 6.759], [9.038, 3.605, 6.561], [2.759, 0.673, 1.009], [9.598, 7.046, 9.039], [9.667, 10.048, 9.624], [4.128, 2.923, 6.23], [5.39, 4.763, 7.906], [2.957, 3.079, 3.531], [7.798, 10.157, 4.321], [2.08, 3.688, 10.518], [8.225, 0.763, 7.009], [6.566, 9.37, 1.901], [7.22, 6.618, 7.443], [5.24, 6.951, 1.254], [2.826, 5.567, 1.444], [4.825, 0.603, 8.833], [7.305, 0.176, 9.284], [4.418, 0.545, 3.185], [8.712, 0.506, 0.756], [10.211, 10.253, 2.355], [1.099, 3.167, 5.773], [0.471, 1.399, 10.799], [8.585, 9.042, 6.834], [6.655, 7.871, 5.083], [0.803, 1.278, 3.781], [2.057, 10.503, 9.267], [10.184, 3.68, 0.248], [5.976, 10.238, 6.795], [2.463, 10.518, 6.614], [8.986, 8.422, 0.58], [0.053, 8.203, 6.972], [1.011, 6.575, 10.781], [9.394, 2.014, 9.139], [2.033, 9.905, 3.345], [10.595, 6.745, 2.362], [10.758, 0.025, 7.474], [8.192, 4.463, 9.146], [10.637, 3.979, 3.453], [3.639, 5.832, 9.684], [3.662, 9.096, 1.393], [2.439, 7.735, 8.033], [5.134, 4.697, 2.687], [0.67, 9.634, 0.373], [3.297, 6.919, 3.69], [8.994, 6.152, 4.43], [1.925, 2.044, 8.095], [6.782, 2.544, 5.14], [0.033, 3.956, 8.569], [7.684, 5.631, 1.541], [5.484, 9.333, 10.299], [10.908, 9.6, 4.903], [9.428, 1.823, 4.537], [5.714, 1.194, 0.536], [5.645, 4.045, 10.933], [7.839, 2.662, 2.113], [0.772, 6.194, 4.993], [6.319, 2.453, 7.772], [2.522, 4.848, 7.389], [5.845, 5.047, 5.387], [6.768, 6.504, 10.113]]}}, "structure_relaxed_by_dft": {"cubic_cell_side_angstrom": 11.013, "positions_angstrom": {"Al": [[6.208, 5.625, 0.56], [0.43, 3.023, 10.181], [9.337, 3.5, 8.277], [1.474, 0.37, 7.848], [1.583, 0.075, 10.894], [7.197, 9.418, 5.766], [0.386, 10.571, 3.582], [5.771, 0.067, 10.247], [3.443, 6.244, 8.023], [10.599, 5.702, 3.768], [8.35, 2.115, 5.855], [4.193, 6.143, 2.405], [5.289, 8.675, 0.95], [10.201, 9.656, 6.463], [9.212, 0.402, 8.556], [5.804, 3.514, 6.379], [2.36, 5.426, 10.781], [6.502, 0.711, 7.739], [1.326, 3.572, 7.433], [6.785, 5.453, 8.73], [9.795, 10.053, 0.534], [3.31, 10.557, 2.257], [10.972, 2.662, 4.584], [5.992, 6.647, 6.124]], "La": [[1.933, 8.185, 5.526], [7.607, 2.545, 10.789], [7.824, 8.537, 9.365], [0.546, 8.362, 9.279], [6.855, 0.533, 2.787], [10.145, 1.95, 1.893], [4.068, 9.463, 8.117], [7.404, 4.424, 3.576], [3.087, 1.284, 4.971], [9.586, 5.95, 0.157], [4.152, 3.094, 8.875], [8.389, 8.252, 2.945], [3.912, 2.886, 1.527], [1.562, 7.785, 1.835], [3.064, 4.801, 4.938], [9.501, 6.448, 6.738]], "O": [[4.398, 7.104, 6.747], [9.034, 3.627, 6.579], [2.759, 0.665, 1.027], [9.605, 7.047, 9.037], [9.679, 10.061, 9.633], [4.12, 2.933, 6.224], [5.392, 4.77, 7.899], [2.961, 3.084, 3.523], [7.831, 10.158, 4.325], [2.085, 3.679, 10.542], [8.231, 0.787, 7.024], [6.566, 9.372, 1.891], [7.209, 6.633, 7.459], [5.245, 6.951, 1.26], [2.832, 5.582, 1.447], [4.838, 0.617, 8.839], [7.311, 0.178, 9.295], [4.431, 0.525, 3.198], [8.715, 0.502, 0.765], [10.221, 10.243, 2.353], [1.094, 3.167, 5.776], [0.469, 1.392, 10.814], [8.593, 9.049, 6.848], [6.658, 7.88, 5.087], [0.796, 1.265, 3.79], [2.058, 10.516, 9.277], [10.188, 3.678, 0.249], [5.992, 10.249, 6.803], [2.467, 10.543, 6.615], [8.998, 8.423, 0.561], [0.06, 8.192, 6.971], [1.011, 6.577, 10.785], [9.416, 2.017, 9.15], [2.037, 9.899, 3.357], [10.591, 6.751, 2.355], [10.767, 0.016, 7.476], [8.19, 4.467, 9.16], [10.654, 3.98, 3.445], [3.637, 5.815, 9.685], [3.661, 9.091, 1.392], [2.455, 7.759, 8.058], [5.147, 4.702, 2.664], [0.675, 9.637, 0.376], [3.309, 6.929, 3.703], [8.999, 6.144, 4.433], [1.908, 2.052, 8.114], [6.785, 2.544, 5.15], [0.034, 3.966, 8.583], [7.69, 5.63, 1.545], [5.485, 9.329, 10.294], [10.916, 9.583, 4.901], [9.425, 1.849, 4.534], [5.703, 1.198, 0.53], [5.642, 4.045, 10.922], [7.824, 2.657, 2.109], [0.796, 6.202, 4.963], [6.308, 2.463, 7.781], [2.503, 4.87, 7.388], [5.867, 5.049, 5.387], [6.772, 6.505, 10.131]]}}, "run_times": ["melt and quench on the learned potential PET-MAD-S 1.6 (with VASP's single points, to correct its pressure), 6 runs (100 atoms): 3,745 to 7,754 s each on 4 vCPUs (AMD EPYC, Intel Xeon).", "r²SCAN+rVV10 relaxation in VASP, 6 runs (100 atoms): 420 to 1,288 s each on 16 vCPUs (AMD EPYC, Intel Xeon).", "r²SCAN response to a field in VASP, 4 runs (100 atoms): 1,609 to 2,269 s each on 16 vCPUs (AMD EPYC).", "r²SCAN+rVV10 force constants in VASP, 4 runs (100 atoms): 622 to 1,197 s each on 16 vCPUs (AMD EPYC, Intel Xeon).", "r²SCAN+rVV10 elastic constants in VASP, 6 runs (100 atoms): 1,214 to 2,433 s each on 16 vCPUs (AMD EPYC, Intel Xeon).", "HSE06 levels in VASP, 4 runs (100 atoms): 202 to 430 s each on 16 vCPUs (AMD EPYC, Intel Xeon).", "r²SCAN optical spectrum in VASP, 4 runs (100 atoms): 688 to 1,226 s each on 16 vCPUs (AMD EPYC)."]}